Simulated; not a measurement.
{"formula": "C6H12K2MnN8O16", "space_group": "P-1", "property": "electric field gradients and quadrupole couplings", "method": {"name": "r²SCAN+U+rVV10 (U = 1.7 eV on Mn)", "program": "dft", "known_error": "In our tests on 74 crystals, none a known magnet or with a U, 83 quadrupole couplings lay typically 10% from the measured ones, but small ones can be far off, and in four salts with nearly degenerate d orbitals Fe's Mössbauer splittings were mostly 1.6 to 3 times too large."}, "notes": ["The gradients are for atoms at rest. Vzz is the tensor's principal value of largest size. A coupling is the size of eQVzz/h, for the isotope's tabulated quadrupole moment Q (Stone, IAEA, INDC(NDS)-0833, 2021). A site's number counts its element's sites in the structure's order.", "The gradients are those of the magnetic state, whose order, uneven filling of the orbitals or slight distortion can give a site a gradient or an asymmetry that the structure's symmetry forbids. Where it makes a site's atoms differ, the largest is given. An NQR line leaves out the hyperfine field of that order, which would split it.", "Our tests had no ²H, and no ¹⁴N in a molecule. Where water or a CH₃, NH₃ or NH₄ group turns, a measured coupling is an average, and can be far smaller.", "The remaining notes are on the crystal's structure and ground state.", "In our tests on oxides of divalent Mn or Ni, the gap in r²SCAN with a U was mostly too narrow, by up to 1.8 eV.", "r²SCAN+U+rVV10 can choose the wrong magnetic order, or give one to a crystal that really has none."], "caution": "Some of these results are doubtful; see the notes after them.", "values": {"sites": {"K": {"Vzz_1e21_V_per_m2": 0.87, "asymmetry": 0.4, "isotope": "39K", "quadrupole_coupling_size_MHz": 1.27, "highest_NQR_line_MHz": 0.653}, "Mn": {"Vzz_1e21_V_per_m2": 4.75, "asymmetry": 0.28, "Vzz_axis": "at 90° to its shortest bond (to O)", "isotope": "55Mn", "quadrupole_coupling_size_MHz": 37.9, "highest_NQR_line_MHz": 11.2}, "C1": {"Vzz_1e21_V_per_m2": 2.3, "asymmetry": 0.38}, "C2": {"Vzz_1e21_V_per_m2": 2.32, "asymmetry": 0.69}, "C3": {"Vzz_1e21_V_per_m2": 2.32, "asymmetry": 0.55}, "O1": {"Vzz_1e21_V_per_m2": 21.5, "asymmetry": 0.71, "isotope": "17O", "quadrupole_coupling_size_MHz": 13.3, "highest_NQR_line_MHz": 3.69}, "O2": {"Vzz_1e21_V_per_m2": -20.4, "asymmetry": 0.98, "isotope": "17O", "quadrupole_coupling_size_MHz": 12.6, "highest_NQR_line_MHz": 3.36}, "O3": {"Vzz_1e21_V_per_m2": -11.2, "asymmetry": 0.8, "isotope": "17O", "quadrupole_coupling_size_MHz": 6.91, "highest_NQR_line_MHz": 1.89}, "O4": {"Vzz_1e21_V_per_m2": -14.2, "asymmetry": 0.83, "isotope": "17O", "quadrupole_coupling_size_MHz": 8.79, "highest_NQR_line_MHz": 2.39}, "O5": {"Vzz_1e21_V_per_m2": 12.4, "asymmetry": 0.98, "isotope": "17O", "quadrupole_coupling_size_MHz": 7.66, "highest_NQR_line_MHz": 2.03}, "O6": {"Vzz_1e21_V_per_m2": -21.0, "asymmetry": 0.89, "isotope": "17O", "quadrupole_coupling_size_MHz": 13.0, "highest_NQR_line_MHz": 3.5}, "O7": {"Vzz_1e21_V_per_m2": -21.0, "asymmetry": 0.88, "isotope": "17O", "quadrupole_coupling_size_MHz": 13.0, "highest_NQR_line_MHz": 3.51}, "O8": {"Vzz_1e21_V_per_m2": -12.5, "asymmetry": 0.89, "isotope": "17O", "quadrupole_coupling_size_MHz": 7.72, "highest_NQR_line_MHz": 2.08}, "N1": {"Vzz_1e21_V_per_m2": 2.51, "asymmetry": 0.43, "isotope": "14N", "quadrupole_coupling_size_MHz": 1.24, "highest_NQR_line_MHz": 1.06}, "N2": {"Vzz_1e21_V_per_m2": -7.35, "asymmetry": 0.6, "isotope": "14N", "quadrupole_coupling_size_MHz": 3.63, "highest_NQR_line_MHz": 3.27}, "N3": {"Vzz_1e21_V_per_m2": -8.66, "asymmetry": 0.23, "isotope": "14N", "quadrupole_coupling_size_MHz": 4.28, "highest_NQR_line_MHz": 3.46}, "N4": {"Vzz_1e21_V_per_m2": -1.92, "asymmetry": 0.7, "isotope": "14N", "quadrupole_coupling_size_MHz": 0.948, "highest_NQR_line_MHz": 0.878}, "H1": {"Vzz_1e21_V_per_m2": 2.69, "asymmetry": 0.12, "isotope": "2H", "quadrupole_coupling_size_MHz": 0.186, "highest_NQR_line_MHz": 0.145}, "H2": {"Vzz_1e21_V_per_m2": 2.84, "asymmetry": 0.13, "isotope": "2H", "quadrupole_coupling_size_MHz": 0.196, "highest_NQR_line_MHz": 0.154}, "H3": {"Vzz_1e21_V_per_m2": 4.17, "asymmetry": 0.09, "isotope": "2H", "quadrupole_coupling_size_MHz": 0.288, "highest_NQR_line_MHz": 0.223}, "H4": {"Vzz_1e21_V_per_m2": 3.52, "asymmetry": 0.13, "isotope": "2H", "quadrupole_coupling_size_MHz": 0.243, "highest_NQR_line_MHz": 0.19}, "H5": {"Vzz_1e21_V_per_m2": 3.8, "asymmetry": 0.1, "isotope": "2H", "quadrupole_coupling_size_MHz": 0.263, "highest_NQR_line_MHz": 0.203}, "H6": {"Vzz_1e21_V_per_m2": 2.96, "asymmetry": 0.14, "isotope": "2H", "quadrupole_coupling_size_MHz": 0.205, "highest_NQR_line_MHz": 0.161}}}, "structure": {"cell": {"a": 7.233, "b": 8.001, "c": 8.282, "alpha": 85.65, "beta": 79.15, "gamma": 78.51}, "sites": [["K", "2i", 0.0307, 0.2472, 0.4701], ["Mn", "1a", 0, 0, 0], ["C", "2i", 0.1901, 0.5818, 0.0248], ["C", "2i", 0.2874, 0.6847, 0.9], ["C", "2i", 0.4127, 0.5522, 0.8051], ["O", "2i", -0.0036, 0.2081, 0.8141], ["O", "2i", 0.0036, 0.4724, 0.7361], ["O", "2i", 0.1507, 0.1215, 0.1432], ["O", "2i", 0.2416, 0.9398, 0.5316], ["O", "2i", 0.2648, 0.8462, 0.8814], ["O", "2i", 0.3407, 0.5625, 0.3922], ["O", "2i", 0.412, 0.2859, 0.3716], ["O", "2i", 0.4658, 0.934, 0.2252], ["N", "2i", 0.0586, 0.6333, 0.1619], ["N", "2i", 0.2544, 0.412, 0.0002], ["N", "2i", 0.3873, 0.3953, 0.8686], ["N", "2i", 0.4399, 0.4321, 0.3273], ["H", "2i", 0.1889, 0.231, 0.0965], ["H", "2i", 0.27, 0.0454, 0.1669], ["H", "2i", 0.3034, 0.9021, 0.6252], ["H", "2i", 0.3446, 0.9262, 0.4356], ["H", "2i", 0.4371, -0.0039, 0.81], ["H", "2i", 0.5204, 0.8151, 0.1926]], "relaxed_in": "r²SCAN+U+rVV10 (U = 1.7 eV on Mn)", "starting_structure": "a measured one from the Crystallography Open Database"}, "ground_state": {"method": "r²SCAN+U+rVV10", "program": "dft", "energy_above_hull_meV_per_atom": 414, "magnetic_order": "ferromagnetic", "kind_of_order_is_decided_in_this_method": false}, "notes_on_the_results": {"notes": ["By Löwdin's projections, Mn's d orbitals hold 5.19 electrons, and dxy + dx²−y² − (dxz + dyz)/2 − dz² is +0.04, with z along the axis of Vzz. These counts move charge from anions to cations, so they compare only between sites with like neighbours, and to about 0.03 electron. A positive imbalance makes Vzz more positive, but uneven p orbitals, which aren't counted, often outweigh it.", "Where the asymmetry is near 1, Vzz's sign and axis say little.", "The remaining notes are on the crystal's structure and ground state.", "The magnetic order is undecided, since the lowest states are too close to rank with confidence. The spins lie 7.2 Å or more apart and hardly couple, so they would be paramagnetic at all but the lowest temperatures.", "The gap depends on the order: in r²SCAN+U+rVV10 and on the same k-points, another state, with opposed spins and no net moment, has a gap that is 0.07 eV wider."]}, "run_times": {"this_property": ["r²SCAN+U+rVV10 single point with electric field gradients (45 atoms, 96 k-points, spin-polarised): 90 s on 16 vCPUs (AMD EPYC).", "r²SCAN+U+rVV10 single point (45 atoms, 96 k-points, spin-polarised): 1.9 min on 16 vCPUs (AMD EPYC).", "Together these used 54 vCPU-minutes."]}}